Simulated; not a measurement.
{"formula": "Er10Ru10C19", "space_group": "Cm", "property": "plasma frequency and Fermi velocity", "method": {"name": "r²SCAN", "program": "Our DFT code and BoltzTraP2 26.3.1", "known_error": "In our tests on 28 metals, its plasma frequencies missed the measured ones by 13% in the median and were mostly too high, most of all in the magnets Fe and FeSn, at 1.7 and 2.6 times the measured."}, "notes": ["BoltzTraP2 interpolated the bands from 2664 irreducible k-points. The sums over the Fermi surface are at 300 K, without spin–orbit coupling. The plasma frequency is Drude's, unscreened. All electrons are taken to have one mean free path λ, which isn't calculated. Correlations that make electrons heavier are left out.", "The remaining notes are on the crystal's structure and ground state.", "Er is calculated as trivalent, with its 4f electrons held in the core, so their moment and levels are left out. Its PAW file is pslibrary's, regenerated with an added f projector that was set by agreement with VASP."], "structure": {"cell": {"a": 14.576, "b": 7.187, "c": 9.984, "beta": 111.42}, "sites": [["Er", "2a", 0, 0, 0], ["Er", "2a", 0.017, 0, 0.3915], ["Er", "2a", 0.143, 0, 0.7756], ["Er", "2a", 0.2552, 0, 0.225], ["Er", "2a", 0.3231, 0, 0.6229], ["Er", "2a", 0.4782, 0, 0.9999], ["Er", "2a", 0.5113, 0, 0.3753], ["Er", "2a", 0.6269, 0, 0.7497], ["Er", "2a", 0.7517, 0, 0.2495], ["Er", "2a", 0.8226, 0, 0.6107], ["Ru", "4b", 0.177, 0.2421, 0.4063], ["Ru", "4b", 0.1782, 0.2836, 1.0001], ["Ru", "4b", 0.3108, 0.2878, 0.854], ["Ru", "4b", 0.3839, 0.2875, 0.1462], ["Ru", "4b", 0.4735, 0.2525, 0.5942], ["C", "2a", 0.7887, 0, 0], ["C", "4b", 0.0358, 0.2501, 0.8349], ["C", "4b", 0.0391, 0.2473, 0.2069], ["C", "4b", 0.1085, 0.2473, 0.5667], ["C", "4b", 0.1184, 0.2498, 0.1651], ["C", "4b", 0.2072, 0.2524, 0.6418], ["C", "4b", 0.2909, 0.1027, 1.0001], ["C", "4b", 0.3251, 0.24, 0.4332], ["C", "4b", 0.3863, 0.251, 0.3584], ["C", "4b", 0.4355, 0.2523, 0.7933]], "relaxed_in": "r²SCAN", "starting_structure": "a measured one from the Crystallography Open Database"}, "values": {"plasma_frequency_eV": 1.85, "rms_fermi_velocity_1e5_m_per_s": 2.08, "resistivity_times_mean_free_path_1e-16_ohm_m2": 36.8, "lowest_plasma_frequency_eV": 0.54, "highest_plasma_frequency_eV": 2.89, "resistivity_times_mean_free_path_along_best_axis_1e-16_ohm_m2": 17.3, "resistivity_times_mean_free_path_along_worst_axis_1e-16_ohm_m2": 218}, "ground_state": {"method": "r²SCAN", "program": "our DFT code", "energy_above_hull_meV_per_atom": 0, "magnetic_order_without_4f_moments": "none"}, "notes_on_the_results": {"notes": ["The plasma frequency is 2.89 eV along b, 1.28 along a and 0.54 normal to the ab plane, with a root mean square of 1.85. On their own k-mesh, these sums have 0.38 states per eV and atom at the Fermi level.", "The resistivity times λ is 17.3 × 10⁻¹⁶ Ω m² along b, 52.0 at 2° from a and 218 at 2° from the normal to the ab plane, with a harmonic mean of 36.8."]}, "run_times": {"this_property": ["Our DFT code, r²SCAN single point with band energies, 13 runs (39 atoms, 108 k-points): from 71 s (bands at 58 k-points) to 7.3 min (bands at 666 k-points) on 16 vCPUs (AMD EPYC), summing to 59 min.", "BoltzTraP2, band interpolation and Boltzmann transport, 5 runs (39 atoms): from 3 s (8 bands, 58 irreducible k-points) to 42 s (8 bands, 2,664 irreducible k-points) on 4 vCPUs (AMD EPYC), summing to 59 s.", "Together these used 16 vCPU-hours."]}}